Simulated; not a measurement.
{"property": "binding of a point defect to a dislocation", "host": "Ge", "host_structure": "diamond-cubic", "dislocation": "perfect screw dislocation", "burgers_vector": "1/2⟨110⟩, 4.02 Å long", "line": "⟨110⟩", "form": "glide set, reconstructed with a double period, which in r²SCAN lies 0.06 eV/Å above the lowest form found", "defect": "Sb in place of Ge", "series": ["Substitutes for Ge, and its vacancy, at the perfect screw dislocation (glide set) in Ge, by defect", "Sb in place of Ge at the dislocations of Ge, by dislocation", "Substitutional Sb at the perfect screw dislocation (glide set) in diamond-cubic elements, by host"], "definition": "The defect's energy in the perfect crystal less that at its best place found at the core, each over the same cell without it, so that a positive value means attraction. The defect is defined by the atoms added and removed, and may take any shape. The main value has the Fermi level 48% of the way up each method's own gap, which is about as near to the middle as the clean cores stay neutral in HSE06, and on each side the charge that HSE06 makes stable there, among those found. The cores' own bands keep their filling.", "cell": "A periodic cell of 576 atoms, 16.1 Å long along the line, has two straight dislocations of opposite sign. Each lies 20 Å from the nearest other, and the cell was strained to cancel its mean stress, except along the line. They were begun undissociated, and the cell is too small for widely split partials. One dislocation takes the defect.", "method": "Plane-wave PAW DFT in our DFT code, at 0 K, with no vibrations or spin–orbit coupling. Every run has a cutoff of 330 eV (the middle of its fade, and below the program's default for many elements), with our DFT code's larger frozen core for Ge, and Gaussian smearing of 0.01 eV. r²SCAN relaxed the structures, at its own lattice. The values in HSE06 and a dielectric-dependent r²SCAN hybrid (5.6% exact exchange, which is 1/ε∞ in r²SCAN) are single points on those. Each supercell's energy follows our DFT code's search for lower electronic states, magnetic ones included. The reference is a perfect supercell of 576 atoms with the same length along the line. Forces are under 0.02 eV/Å, at the k-point (¼, ¼, ¼). Charged cells have Kumagai and Oba's correction, with r²SCAN's static permittivity (a mean of 17.7), and the two cells are aligned by the potential at the atoms farthest from the cores. A charge counts only where our own test finds its carriers bound to the defect, and not spread through the cell or along a core. A carrier that only a hybrid's own relaxation would trap is missed.", "search": "At the core the learned potential PET-MAD made 63 relaxations, from unlike sites and from random leaps. At each charge of the main search another learned potential relaxed 43 starts. DFT relaxed 17 structures: the lowest of those and some sites picked for their strain or bonding, and at other charges its own lowest and some with a bond opened. The perfect crystal was searched likewise, with 3 in DFT.", "known_errors": "This kind of calculation missed its small check against measurements. In Si, r²SCAN binds neutral O 44% and neutral B 90% more strongly than measured, and neutral Au 53% more weakly, though measurements average over sites. A weaker check of sites, mostly against images of nitride alloys, passed with 9 of 10: in eight cases in GaN, AlN and diamond (four from one experiment) r²SCAN puts the solute on the observed side of the core, as its size alone would, and in GaN it picks the dislocation that gathers more Al, but not the one that gathers more Mg. Binding energies in other hosts, and the charge levels, are unchecked. In 15 repeats, a cell with 1.8 times the atoms changed r²SCAN's binding by 0.025 eV (3%) on average, and by up to 0.08 eV (20%) for a charged dopant in GaAs. In 5, a longer line changed it by 0.016 eV (1%) on average. In 29 random cases, two searches from different seeds, one twice as wide and neither with exchanges of atoms, gave main values within 0.05 eV in 25. For a vacancy and an interstitial in SiC they differed by 0.6 and 0.7 eV (19 and 66%). In 6 cases the energy at some charge differed by over 0.1 eV, so the other charges and the levels are less sure. On 67 bindings in 14 semiconductors, r²SCAN in VASP differed by 0.024 eV (2%) on average, and at most by 0.18 eV (43%), for Cu in InP. That leaves out five in which VASP ended in another spin state, and those in which it gave no value. In 58 tests of r²SCAN, PBEsol and RPBE on small cells, these settings gave forces within 0.5% of those at 600 eV with the default cores.", "doubts": ["Some of these results are doubtful; see the notes after them."], "charge": {"at_the_core": 1, "in_the_perfect_crystal": 1}, "binding_energy_eV": {"r²SCAN": 0.25, "HSE06": 0.23, "dielectric-dependent r²SCAN hybrid": 0.24}, "agreement": "All find attraction. They span 0.02 eV, or 8% of their mean size.", "by_charge": {"+1": {"r²SCAN at the core": "4 Ge at 2.61–2.84 Å, 0.0 μB", "r²SCAN in the perfect crystal": "4 Ge at 2.63–2.64 Å, 0.0 μB", "binding_eV": {"r²SCAN": 0.25, "HSE06": 0.23}}, "0": {"r²SCAN at the core": "4 Ge at 2.59–2.81 Å, 1.0 μB, but not stable while the clean core is neutral, so the core itself may hold these carriers", "r²SCAN in the perfect crystal": "leaves electrons in a band"}, "−1": {"r²SCAN at the core": "4 Ge at 2.59–2.81 Å, 0.0 μB, but not stable while the clean core is neutral, so the core itself may hold these carriers", "r²SCAN in the perfect crystal": "leaves electrons in a band"}, "−3": {"r²SCAN at the core": "leaves electrons in a band", "r²SCAN in the perfect crystal": "not calculated"}}, "charge_levels": {"about": "Transitions between the charges that count, in eV above the perfect crystal's valence edge, so with no shallow, hydrogen-like ones. HSE06 has only the charges that r²SCAN makes stable in or near its gap, at the core or in the crystal. The core's are given only within the window in which the clean core stays neutral, as judged by the clean array's bands and by opening a bond to trap two carriers.", "r²SCAN": {"crystal's_gap": 0.34, "in_the_perfect_crystal": "none found", "window": [0.05, 0.15], "at_the_core": "none found", "binding_eV_with_the_Fermi_level_at_the_window's_ends": [0.25, 0.25]}, "HSE06": {"crystal's_gap": 0.77, "in_the_perfect_crystal": "none found", "window": [0.17, 0.42], "at_the_core": "none found", "binding_eV_with_the_Fermi_level_at_the_window's_ends": [0.23, 0.23]}}, "by_place": {"about": "r²SCAN's binding at each unlike place that it relaxed, with the charge +1 there and in the perfect crystal.", "columns": ["x from the core's middle (Å)", "y", "the clean site's volume (% over the crystal's)", "nearest atoms", "binding (eV)"], "rows": [[0.8, -0.6, 5.5, "4 Ge at 2.61–2.84 Å", 0.25], [0.7, -2.9, 5.5, "4 Ge at 2.65–2.70 Å", 0.25], [-2.9, -0.4, 5.4, "4 Ge at 2.64–2.71 Å", 0.25], [2.8, 2.7, 2.8, "4 Ge at 2.58–2.79 Å", 0.2], [2.8, 2.8, 2.7, "4 Ge at 2.59–2.80 Å", 0.19], [-4.3, 0.5, -3.3, "4 Ge at 2.59–2.68 Å", 0.05], [-9.8, -10.3, 0.3, "4 Ge at 2.64 Å", 0.02, "between the dislocations"]]}, "structures_in_r²SCAN": {"about": "Of the main states. Atoms are given in Å from the guest, with z along the line, and at the core y normal to {111}. The crystal's nearest neighbours are 2.46 Å apart. A Löwdin charge depends on its basis, and suits only a comparison of the two places.", "clean_core": {"period_ang": 8.03, "in_8.03_ang_of_line": {"rings_of_3_4_5_or_7_atoms": {"5": 4, "7": 8}, "atoms_without_their_four_usual_neighbours": {}}, "shortest_and_longest_bonds_ang": {"Ge–Ge": [2.4, 2.64]}, "least_and_greatest_bond_angle_deg": [92, 126]}, "at_the_core": {"ang_from_the_core's_middle": 1.0, "clean_site's_Voronoi_volume_percent_over_the_crystal's": 5.5, "clean_site's_neighbours": {"Ge": 4}, "electron's_potential_energy_at_the_clean_site_over_the_far_atoms'_eV": -0.01, "nearest_atoms": "4 Ge at 2.61–2.84 Å", "ang_off_its_site": 0.07, "host_atoms_that_moved_over_0.3_bonds": 0, "Lowdin_charge_e": 0.32, "moment_added_to_the_cell_muB": 0.0, "charge_correction_eV": 0.04, "atoms": ["Sb 0.00 0.00 0.00", "Ge -0.09 -2.58 0.35", "Ge -1.72 1.22 1.55", "Ge 2.29 0.97 1.01", "Ge 0.12 -0.02 -2.84", "Ge 3.52 0.10 -0.98", "Ge 2.32 0.97 -2.90", "Ge -1.51 3.50 0.51", "Ge 1.15 -3.32 -1.60", "Ge -2.46 -3.11 -0.21", "Ge -3.87 0.18 1.15", "Ge 1.09 -3.13 2.50", "Ge -0.07 -2.38 -3.57", "Ge 0.81 4.22 -0.17", "Ge 2.08 3.39 1.68", "Ge 3.42 -2.37 -1.29"]}, "in_the_perfect_crystal": {"nearest_atoms": "4 Ge at 2.63–2.64 Å", "ang_off_its_site": 0.0, "host_atoms_that_moved_over_0.3_bonds": 0, "Lowdin_charge_e": 0.37, "moment_added_to_the_cell_muB": 0.0, "charge_correction_eV": 0.04, "atoms": ["Sb 0.00 0.00 0.00", "Ge 1.25 -0.88 -2.15", "Ge 1.25 -0.88 2.15", "Ge 0.00 2.64 0.00", "Ge -2.49 -0.88 0.00", "Ge -0.01 0.01 4.06", "Ge -0.01 0.01 -4.06", "Ge -2.33 -3.33 0.00", "Ge -3.51 0.01 2.04", "Ge -3.51 0.01 -2.04", "Ge -1.18 3.31 2.04", "Ge 1.17 -3.33 2.02", "Ge 1.17 -3.33 -2.02", "Ge 2.36 3.31 0.00", "Ge 3.53 0.01 2.02", "Ge 3.53 0.01 -2.02", "Ge -1.18 3.31 -2.04"]}}, "notes_on_the_results": {"doubts": ["In r²SCAN the clean cell would itself take up charge at that Fermi level, so the neutral line isn't the true reference there.", "Our DFT code warned of gap_may_close in HSE06 and the dielectric-dependent r²SCAN hybrid."]}, "run_times": ["r²SCAN relaxation of the host alone in the dipole's cell, with a search for lower electronic states, in our DFT code (576 atoms): 391 s on 32 vCPUs (AMD EPYC).", "a search of a defect's sites and shapes, with the learned potential PET-MAD, 2 runs (576 atoms): 137 to 165 s each on 16 vCPUs (AMD EPYC, Intel Xeon).", "r²SCAN relaxation of the defect in the dipole's cell, with a search for lower electronic states, in our DFT code, 6 runs (576 atoms): 401 to 2,105 s each on 32 vCPUs (AMD EPYC, Intel Xeon).", "relaxations with a learned potential, and not DFT, 7 runs (576 atoms): 4 to 10 s each on one shared H100.", "r²SCAN relaxation of the defect in the dipole's cell, with a search for lower electronic states, in our DFT code, 11 runs (576 atoms): 31 to 55 s each on one H100.", "HSE06 single point of the defect in the dipole's cell, with a search for lower electronic states, in our DFT code, 4 runs (576 atoms): 51 to 61 s each on one H100.", "HSE06 single point of the host alone in the dipole's cell, with a search for lower electronic states, in our DFT code (576 atoms): 47 s on one H200.", "r²SCAN relaxation of carriers that the clean core traps, in the dipole's cell, with a search for lower electronic states, in our DFT code, 2 runs (576 atoms): 489 to 642 s each on 32 vCPUs (AMD EPYC).", "dielectric-dependent r²SCAN hybrid single point of the defect in the dipole's cell, with a search for lower electronic states, in our DFT code (576 atoms): 66 s on one H100.", "dielectric-dependent r²SCAN hybrid single point of the host alone in the dipole's cell, with a search for lower electronic states, in our DFT code (576 atoms): 63 s on one H100.", "r²SCAN relaxation of the host alone in the perfect supercell, with a search for lower electronic states, in our DFT code (576 atoms): 359 s on 32 vCPUs (AMD EPYC).", "r²SCAN relaxation of the defect in the perfect supercell, with a search for lower electronic states, in our DFT code, 3 runs (576 atoms): 358 to 861 s each on 32 vCPUs (AMD EPYC).", "HSE06 single point of the defect in the perfect supercell, with a search for lower electronic states, in our DFT code (576 atoms): 46 s on one H200.", "HSE06 single point of the host alone in the perfect supercell, with a search for lower electronic states, in our DFT code (576 atoms): 46 s on one H200.", "dielectric-dependent r²SCAN hybrid single point of the defect in the perfect supercell, with a search for lower electronic states, in our DFT code (576 atoms): 62 s on one H200.", "dielectric-dependent r²SCAN hybrid single point of the host alone in the perfect supercell, with a search for lower electronic states, in our DFT code (576 atoms): 62 s on one H200."]}